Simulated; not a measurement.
{"material": "amorphous SiO₂/largely crystalline HfO₂ with an oxide layer of 75% Ti and 25% Mo", "family": "dipole layers between amorphous silica and largely crystalline hafnia", "design": {"dopant": "Ti", "codopant": "Mo", "share": 25}, "added_cations_1e14_per_cm2": {"Mo": 1.81, "Ti": 5.44}, "method": "Learned potentials made this structure. NEP89 quenched the two films, and PET-MAD relaxed them, and then, with every mass set to 25 u, melted the middle of the stack at 5000 K, held it at 3200 K for 4.5 ps, cooled it to 1400 K in 9 ps and then to 100 K, and relaxed it. r²SCAN at 500 eV (PAW, Γ point, dipole correction) then relaxed it for up to 12 steps, towards 0.12 eV/Å. Atoms tagged 0 stayed where the potentials put them, and those tagged 2 moved as one body. The undoped stacks' and crystalline oxides' values were calculated beforehand in the DFT code, with the same PAW files. A threshold shift is the vacuum step of a blank, which is the same stack with a layer of HfO₂, less this stack's.", "check_against_measurements": "This method missed its check: for six elements, differences between mean shifts were 0.32 V off, where 0.25 was allowed and predicting no change gives 0.44. That supports a large change's direction, and not its size. The other quantities are unchecked. No measured shift was compared for Mo. Measured with Ti alone, in other stacks: about +0.25 V for 1 nm of its oxide (Maeng et al., Applied Physics Letters 96, 082905, 2010).", "limits": "There is no silicon channel, gate metal or fixed charge, and the layer was put at the interface by hand. The potentials have no explicit long-range electrostatics. PET-MAD's energies favour large dipoles more than r²SCAN's do, so it probably exaggerates differences between layers. The slab's free faces can set its gap. The melt's height is fixed by an assumed volume for each oxide, which the added thickness mostly repeats.", "note": "This is one small glass. Its step scatters from glass to glass by 0.6 to 1.2 V, depending on the layer, so only the mean of many is a prediction. A state's shares are as the DFT code divides it among the atoms, and another division would give other shares.", "zero_of_the_shifts": "The blank only adds HfO₂ to HfO₂, which should shift nothing, yet its vacuum step lies 0.26 ± 0.05 V from that of the stack with no layer, for an unknown cause. So the zero of these shifts is unsure by about that much, and those from the blank were mostly more negative than the measured ones. This layer's mean shift is negative from the blank and positive from the stack with no layer, so the calculation doesn't show which way it moves a threshold.", "threshold_shift_of_all_cells_V": {"mean": -0.128, "standard_error": 0.061, "cells": 125, "mean_from_the_stack_with_no_layer": 0.131}, "r2SCAN": {"vacuum_step_hafnia_less_silica_eV": -1.118, "slab_gap_eV": 2.131, "highest_filled_state_shares": {"O": 0.95, "Si": 0.0, "Hf": 0.05, "Ti": 0.0, "Mo": 0.0}, "lowest_empty_state_shares": {"O": 0.35, "Si": 0.0, "Hf": 0.03, "Ti": 0.13, "Mo": 0.49}, "threshold_shift_V": 0.37, "largest_force_left_eV_per_angstrom": 0.09, "dopants": {"Mo": {"effective_coordination_number": 4.23, "oxygen_bond_angstrom": 1.791, "share_of_its_oxygens_on_Si": 0.11, "share_of_its_oxygens_on_Hf": 0.56}, "Ti": {"effective_coordination_number": 4.49, "oxygen_bond_angstrom": 1.885, "share_of_its_oxygens_on_Si": 0.27, "share_of_its_oxygens_on_Hf": 0.59}}, "Si_O_Si_bridges": 42, "oxygens_on_one_Si": 12, "O_O_bonds": 0}, "structure_from_the_learned_potentials": {"cell_angstrom": [10.5, 10.5, 29.0], "elements": "O Si Si O Si Si O O O O O O O O Si Si O Si O O Si O Si O O O O O O O O O Si Si Si Si O Si O O O O O O O O O Si Si Si O O Si O Si Si Si O O Si O Si O O O O O O O O Si O O O O Hf O Hf Hf O O Hf O O Hf O O O O O O O O O Hf O O O O Hf Hf O Hf Hf Hf O O Hf O Hf O O Hf Hf Hf O Hf O Hf Hf O Hf O O O O O O O O O O O O Hf O O Hf O O Hf Hf O O Ti Ti O O O O Ti O O Ti O O O Mo O Ti Mo O O O O O O O O Ti", "tags": "00111101010010011110101010000111100000111001111110000100010111100000100121211221211121122222111212121221122221222221121211111112212111122221121211111111111111111111111111", "positions_angstrom": [[3.792, 8.636, 7.488], [7.759, 6.128, 5.755], [9.744, 1.179, 9.291], [6.586, 8.93, 11.645], [10.469, 8.809, 8.779], [1.601, 10.394, 10.68], [2.529, 9.743, 5.559], [4.017, 5.106, 9.664], [0.84, 8.974, 7.362], [9.71, 7.356, 8.862], [9.82, 1.981, 7.89], [0.315, 0.647, 5.87], [3.497, 5.356, 14.036], [5.934, 2.507, 5.464], [5.158, 8.145, 8.229], [6.402, 0.042, 11.547], [10.483, 8.291, 15.162], [3.132, 1.4, 8.84], [4.982, 0.53, 12.126], [5.305, 6.587, 7.847], [3.924, 3.972, 13.306], [7.894, 6.068, 7.366], [6.652, 5.092, 12.382], [7.062, 10.428, 5.419], [6.474, 3.068, 9.482], [6.581, 5.103, 5.307], [7.075, 1.338, 7.617], [5.059, 8.904, 5.181], [7.426, 7.683, 5.346], [4.987, 8.169, 9.841], [6.154, 6.3, 11.424], [6.43, 0.498, 9.997], [7.91, 3.521, 10.131], [0.003, 4.905, 5.894], [1.467, 10.311, 6.644], [2.9, 5.617, 5.688], [6.392, 8.9, 7.486], [5.436, 4.038, 5.772], [5.528, 4.149, 13.048], [7.511, 5.733, 13.63], [8.778, 2.149, 10.166], [0.161, 3.307, 5.74], [8.515, 2.015, 5.568], [7.639, 4.065, 11.622], [9.68, 6.413, 12.21], [4.358, 7.854, 12.547], [2.709, 2.894, 9.361], [8.778, 1.863, 15.997], [6.107, 1.594, 8.862], [7.073, 1.446, 5.998], [10.377, 5.223, 7.493], [4.625, 1.343, 8.196], [3.629, 8.592, 5.852], [8.687, 4.782, 9.441], [6.535, 8.962, 5.848], [9.963, 1.967, 6.27], [4.356, 5.309, 8.112], [1.513, 5.161, 10.537], [9.2, 5.596, 5.173], [2.853, 4.192, 10.328], [3.034, 0.333, 10.05], [5.461, 7.788, 11.375], [9.432, 10.094, 8.924], [1.372, 5.433, 5.22], [4.016, 4.548, 5.101], [2.956, 5.472, 7.313], [5.168, 4.098, 7.387], [2.117, 0.875, 7.717], [3.274, 3.808, 11.812], [3.246, 7.139, 5.28], [9.157, 5.873, 8.346], [0.567, 1.079, 10.232], [4.273, 7.451, 23.899], [1.04, 0.831, 19.362], [0.776, 10.265, 23.854], [5.905, 10.168, 19.62], [3.916, 0.883, 19.196], [0.775, 3.645, 22.364], [4.276, 8.897, 22.377], [8.092, 0.454, 15.41], [6.027, 5.06, 21.883], [0.74, 7.718, 17.346], [4.251, 3.751, 20.284], [4.919, 7.842, 15.684], [4.274, 3.644, 22.366], [2.566, 3.127, 18.404], [10.399, 0.431, 14.102], [6.027, 10.31, 21.893], [0.774, 5.011, 23.839], [7.773, 10.264, 23.854], [7.777, 5.012, 23.839], [2.525, 5.059, 21.883], [7.771, 8.23, 16.833], [7.775, 9.397, 20.067], [2.511, 9.967, 19.767], [7.772, 2.207, 23.895], [3.156, 5.566, 17.706], [7.772, 7.452, 23.898], [7.667, 0.598, 12.428], [6.024, 6.307, 23.469], [9.713, 5.3, 19.677], [4.273, 2.205, 23.897], [0.775, 8.899, 22.38], [3.397, 7.351, 14.289], [6.26, 9.441, 15.817], [2.526, 2.53, 22.082], [9.525, 7.784, 22.088], [7.775, 8.898, 22.378], [9.524, 10.311, 21.898], [5.863, 5.298, 19.773], [6.024, 7.784, 22.086], [2.524, 10.311, 21.895], [9.524, 6.306, 23.469], [9.523, 1.063, 23.478], [2.524, 6.306, 23.469], [0.742, 3.883, 20.184], [0.467, 2.494, 18.453], [0.775, 2.207, 23.894], [9.687, 10.113, 19.646], [6.024, 1.06, 23.476], [7.459, 5.332, 16.438], [2.548, 5.076, 19.545], [1.019, 8.994, 10.039], [5.714, 9.628, 17.704], [8.803, 2.996, 14.796], [1.645, 7.211, 13.024], [9.708, 5.902, 14.967], [9.524, 2.532, 22.084], [4.279, 10.263, 23.851], [6.285, 1.609, 19.375], [4.276, 5.01, 23.84], [0.95, 6.314, 19.178], [4.324, 9.083, 20.281], [0.761, 9.012, 20.353], [3.925, 7.308, 17.544], [9.526, 5.059, 21.882], [6.023, 2.531, 22.083], [7.774, 3.646, 22.365], [2.525, 7.785, 22.087], [4.141, 6.312, 19.886], [3.717, 0.591, 13.582], [2.525, 1.062, 23.477], [7.707, 3.921, 20.261], [0.775, 7.451, 23.898], [4.364, 2.636, 18.837], [0.876, 9.474, 13.81], [1.869, 10.351, 12.272], [2.476, 8.566, 18.269], [7.75, 8.673, 14.307], [9.776, 8.898, 12.837], [8.402, 4.757, 14.922], [5.115, 0.154, 14.866], [7.626, 2.363, 17.016], [7.675, 2.686, 18.816], [2.348, 7.324, 16.077], [3.571, 2.535, 13.98], [10.184, 9.237, 17.929], [7.691, 6.69, 17.588], [10.239, 1.814, 16.71], [9.201, 7.512, 13.994], [0.826, 5.814, 12.185], [7.797, 6.282, 19.491], [9.527, 6.531, 17.767], [5.786, 3.852, 18.346], [5.886, 6.714, 18.107], [9.095, 1.529, 19.243], [2.646, 9.462, 14.43], [9.458, 3.924, 18.314], [0.82, 4.464, 13.179], [8.672, 10.31, 13.696]]}, "structure_after_r2SCAN": {"cell_angstrom": [10.5, 10.5, 29.0], "elements": "O Si Si O Si Si O O O O O O O O Si Si O Si O O Si O Si O O O O O O O O O Si Si Si Si O Si O O O O O O O O O Si Si Si O O Si O Si Si Si O O Si O Si O O O O O O O O Si O O O O Hf O Hf Hf O O Hf O O Hf O O O O O O O O O Hf O O O O Hf Hf O Hf Hf Hf O O Hf O Hf O O Hf Hf Hf O Hf O Hf Hf O Hf O O O O O O O O O O O O Hf O O Hf O O Hf Hf O O Ti Ti O O O O Ti O O Ti O O O Mo O Ti Mo O O O O O O O O Ti", "tags": "00111101010010011110101010000111100000111001111110000100010111100000100121211221211121122222111212121221122221222221121211111112212111122221121211111111111111111111111111", "positions_angstrom": [[3.792, 8.636, 7.488], [7.759, 6.128, 5.755], [9.752, 1.159, 9.283], [6.619, 8.826, 11.584], [10.469, 8.797, 8.768], [1.604, 10.355, 10.667], [2.529, 9.743, 5.559], [4.001, 5.082, 9.66], [0.84, 8.974, 7.362], [9.703, 7.35, 8.865], [9.82, 1.981, 7.89], [0.315, 0.647, 5.87], [3.492, 5.174, 13.987], [5.934, 2.507, 5.464], [5.158, 8.145, 8.229], [6.411, -0.062, 11.502], [10.43, 8.07, 15.067], [3.137, 1.376, 8.833], [4.992, 0.374, 12.117], [5.305, 6.587, 7.847], [3.929, 3.802, 13.248], [7.894, 6.068, 7.366], [6.625, 5.005, 12.34], [7.062, 10.428, 5.419], [6.468, 3.037, 9.498], [6.581, 5.103, 5.307], [7.075, 1.338, 7.617], [5.059, 8.904, 5.181], [7.426, 7.683, 5.346], [4.959, 8.139, 9.837], [6.128, 6.211, 11.38], [6.42, 0.442, 9.968], [7.918, 3.493, 10.113], [0.003, 4.905, 5.894], [1.467, 10.311, 6.644], [2.9, 5.617, 5.688], [6.392, 8.9, 7.486], [5.436, 4.038, 5.772], [5.524, 4.006, 12.958], [7.449, 5.636, 13.613], [8.779, 2.122, 10.151], [0.161, 3.307, 5.74], [8.515, 2.015, 5.568], [7.674, 4.022, 11.61], [9.647, 6.221, 12.162], [4.37, 7.776, 12.534], [2.693, 2.866, 9.306], [8.728, 1.604, 15.9], [6.106, 1.57, 8.861], [7.073, 1.446, 5.998], [10.377, 5.223, 7.493], [4.625, 1.343, 8.196], [3.629, 8.592, 5.852], [8.68, 4.76, 9.42], [6.535, 8.962, 5.848], [9.963, 1.967, 6.27], [4.356, 5.309, 8.112], [1.476, 5.04, 10.494], [9.2, 5.596, 5.173], [2.849, 4.132, 10.292], [3.035, 0.318, 10.049], [5.458, 7.711, 11.349], [9.432, 10.079, 8.911], [1.372, 5.433, 5.22], [4.016, 4.548, 5.101], [2.956, 5.472, 7.313], [5.168, 4.098, 7.387], [2.117, 0.875, 7.717], [3.255, 3.69, 11.763], [3.246, 7.139, 5.28], [9.157, 5.873, 8.346], [0.564, 1.042, 10.24], [4.196, 7.102, 23.792], [0.968, 0.495, 19.242], [0.698, 9.916, 23.747], [5.836, 9.85, 19.549], [3.864, 0.553, 19.091], [0.698, 3.296, 22.257], [4.198, 8.548, 22.27], [8.054, 0.187, 15.32], [5.95, 4.711, 21.776], [0.685, 7.389, 17.296], [4.177, 3.41, 20.176], [4.881, 7.585, 15.614], [4.197, 3.296, 22.259], [2.502, 2.81, 18.296], [10.347, 0.229, 14.036], [5.949, 9.961, 21.786], [0.697, 4.662, 23.732], [7.695, 9.916, 23.747], [7.7, 4.663, 23.732], [2.448, 4.71, 21.776], [7.701, 7.878, 16.696], [7.702, 9.06, 19.968], [2.437, 9.649, 19.677], [7.695, 1.858, 23.788], [3.075, 5.295, 17.616], [7.695, 7.103, 23.791], [7.686, 0.49, 12.365], [5.946, 5.958, 23.362], [9.633, 4.964, 19.584], [4.195, 1.856, 23.79], [0.698, 8.55, 22.272], [3.369, 7.162, 14.239], [6.218, 9.163, 15.749], [2.448, 2.182, 21.975], [9.448, 7.435, 21.981], [7.697, 8.549, 22.271], [9.446, 9.962, 21.791], [5.794, 4.954, 19.666], [5.946, 7.435, 21.979], [2.446, 9.962, 21.788], [9.446, 5.957, 23.362], [9.446, 0.715, 23.371], [2.447, 5.958, 23.362], [0.67, 3.541, 20.078], [0.405, 2.174, 18.363], [0.697, 1.858, 23.787], [9.615, 9.782, 19.553], [5.946, 0.711, 23.369], [7.397, 4.965, 16.356], [2.482, 4.75, 19.449], [1.026, 8.966, 10.015], [5.685, 9.306, 17.631], [8.753, 2.757, 14.723], [1.641, 7.046, 12.938], [9.65, 5.682, 14.91], [9.446, 2.183, 21.977], [4.201, 9.914, 23.744], [6.229, 1.281, 19.287], [4.198, 4.662, 23.733], [0.88, 5.989, 19.113], [4.251, 8.749, 20.167], [0.69, 8.685, 20.247], [3.874, 7.021, 17.47], [9.448, 4.71, 21.775], [5.945, 2.183, 21.976], [7.696, 3.297, 22.258], [2.448, 7.436, 21.98], [4.077, 5.972, 19.81], [3.698, 0.397, 13.545], [2.447, 0.713, 23.37], [7.632, 3.585, 20.155], [0.697, 7.102, 23.791], [4.291, 2.307, 18.716], [0.833, 9.268, 13.759], [1.865, 10.238, 12.253], [2.397, 8.25, 18.19], [7.703, 8.45, 14.204], [9.749, 8.686, 12.76], [8.347, 4.524, 14.826], [5.053, -0.095, 14.849], [7.56, 2.043, 16.923], [7.616, 2.348, 18.718], [2.298, 7.068, 15.986], [3.601, 2.355, 13.911], [10.095, 8.889, 17.839], [7.628, 6.352, 17.49], [10.187, 1.516, 16.605], [9.139, 7.289, 13.917], [0.802, 5.64, 12.151], [7.724, 5.948, 19.394], [9.458, 6.205, 17.69], [5.699, 3.522, 18.232], [5.821, 6.372, 17.999], [9.042, 1.201, 19.143], [2.589, 9.257, 14.388], [9.39, 3.601, 18.213], [0.834, 4.313, 13.172], [8.638, 10.088, 13.608]]}, "run_times": ["melt and quench of 2 cells with the learned potential PET-MAD, 64 runs (170 atoms): 2,052 to 5,872 s each on 4 vCPUs (AMD EPYC, Intel Xeon).", "r²SCAN relaxation, 127 runs (170 atoms): 117 to 719 s each on 16 vCPUs (AMD EPYC, Intel Xeon).", "HSE06 single point, 4 runs (170 atoms): 478 to 1,026 s each on 16 vCPUs (AMD EPYC, Intel Xeon)."]}